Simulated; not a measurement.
{"material": "amorphous C₆₅H₂₁Si₁₄ at 1.864 g/cm³", "family": "covalent amorphous films", "design": {"base": "C", "second": "H", "second_percent": 21, "third": "Si", "third_percent": 14, "fourth": null, "fourth_percent": 0, "packing": 69}, "nominal_atomic_percent": {"C": 65.0, "H": 21.0, "Si": 14.0}, "method": "One cell of this glass, which learned potentials quenched from the melt and DFT then relaxed. One cell's values scatter about the glass's. Springs hindered gas molecules from forming while it was hot, and where there is Si they also hinder any O from bonding to C or H. The density is an input. So fast a quench leaves far more dangling bonds than a real film has, and the composition may really crystallise or unmix. VASP then calculated the cells in r²SCAN+rVV10 at one k-point, without spin. A cell counts as relaxed if no force is over 0.15 eV/Å. A learned potential proposes how the ions follow a strain or a field, and directions in which it slides are pinned. That can leave one cell's modulus a fifth too high. The moduli are Voigt's averages, an upper bound. Neighbours are counted within 0.4 Å of the sum of their covalent radii but not across four-membered rings, and their means are over the atoms other than hydrogen. The mean bond length averages each kind of bond's median, and leaves out bonds to hydrogen. The formation energy is from the elements' crystals and molecules, whose runs had their own cutoff and k-meshes, with no correction. The electrons' responses are plain r²SCAN's. The spectrum is of independent electrons on a finer mesh, with the empty bands raised by HSE06's shift. The index is at 633 nm, from ε∞ in a finite field, with that spectrum's dispersion. A defect's absorption can pull a cell's index below √ε∞.", "check_against_measurements": {"summary": "Against measurements on deposited films, at their measured densities, this method's mean error, and its root-mean-square error in a change, were: Young's modulus 15% high and 31% (9 cases, and 4 with no value); index 31% high and 76% (10 cases, and 7 with no value); dielectric constant κ 4% low and 23% (13 cases, and 1 with no value). Over amorphous materials of all sorts, they were 1% high and 2% for 50 bond lengths, and 1% high and 13% for 53 coordination numbers. The index did no better than predicting no change. No formation energy or thermal conductivity was compared.", "properties": {"Young's modulus": {"bar": "missed, with an error in a change of 31%, against a bar of 22% and 143% for predicting no change", "least_change_taken_as_resolved": "37%"}, "dielectric constant κ": {"bar": "missed, with an error in a change of 23%, against a bar of 15% and 40% for predicting no change", "least_change_taken_as_resolved": "27%"}, "mean bond length": {"bar": "missed, with an error in a change of 2.7% among films, against a bar of 2% and 22% for predicting no change", "least_change_taken_as_resolved": "4%"}, "mean coordination number": {"bar": "missed, with an error in a change of 13% (15% among films), against a bar of 10% and 69% for predicting no change", "least_change_taken_as_resolved": "17%"}}, "failed": {"refractive index": "an error in a change of 76%, against a bar of 3.5% and 18% for predicting no change"}}, "atoms_in_the_cell": {"C": 74, "H": 24, "Si": 16}, "density_g_per_cm3": 1.864, "youngs_modulus_gpa": 111.243, "mean_coordination": 3.267, "mean_bond_length_angstrom": 1.639, "formation_energy_ev_per_atom": 0.366, "pressure_gpa": -0.611, "bulk_modulus_gpa": 77.329, "shear_modulus_gpa": 44.136, "failures": [], "structure_from_the_learned_potential": {"cubic_cell_side_angstrom": 10.667, "positions_angstrom": {"C": [[8.639, 0.618, 0.616], [9.598, 6.325, 2.47], [8.188, 3.135, 2.564], [8.005, 5.993, 4.793], [7.476, 6.597, 3.641], [7.654, 0.282, 10.334], [4.439, 0.197, 5.093], [9.179, 3.916, 6.855], [6.025, 9.54, 9.137], [5.475, 2.231, 3.996], [7.386, 9.476, 5.203], [4.735, 6.035, 8.791], [5.072, 7.29, 8.274], [9.699, 0.417, 2.919], [5.667, 8.415, 3.054], [6.092, 7.065, 3.615], [2.803, 2.142, 7.783], [5.595, 8.218, 9.26], [2.297, 9.539, 2.611], [0.16, 1.272, 2.702], [6.797, 3.481, 7.139], [9.247, 3.005, 1.681], [10.132, 5.743, 3.687], [3.653, 2.446, 10.265], [1.803, 6.491, 6.456], [8.374, 10.215, 7.64], [9.317, 5.554, 4.834], [2.148, 2.58, 6.617], [9.826, 4.853, 9.074], [1.772, 7.568, 5.751], [8.277, 6.735, 2.484], [4.762, 6.012, 5.485], [7.609, 3.061, 5.006], [5.679, 3.326, 6.26], [3.854, 1.163, 2.683], [7.989, 3.388, 6.358], [1.745, 8.571, 4.867], [6.758, 3.553, 2.145], [2.242, 1.276, 8.73], [9.361, 6.125, 8.878], [6.684, 9.925, 10.327], [9.323, 0.234, 5.458], [4.518, 1.222, 4.029], [0.834, 5.347, 3.752], [5.665, 2.678, 2.674], [2.517, 3.723, 5.917], [8.87, 9.001, 8.059], [9.985, 4.912, 6.055], [6.388, 8.884, 0.662], [5.798, 7.79, 10.614], [10.591, 6.43, 1.39], [8.702, 0.091, 1.927], [4.619, 2.213, 1.902], [6.56, 9.109, 2.05], [2.61, 1.518, 10.099], [1.214, 0.262, 8.359], [9.394, 8.566, 9.326], [0.663, 2.369, 0.618], [3.941, 4.988, 8.125], [2.458, 8.611, 3.6], [9.061, 2.523, 8.964], [8.483, 3.004, 3.931], [9.212, 10.563, 4.155], [7.994, 9.864, 3.917], [4.948, 6.476, 4.146], [7.646, 9.903, 2.578], [0.03, 6.941, 0.108], [10.55, 2.379, 1.893], [1.637, 1.161, 0.516], [8.078, 10.489, 6.187], [9.721, 7.262, 9.68], [4.533, 2.737, 0.624], [6.207, 2.85, 5.038], [9.407, 3.71, 8.282]], "H": [[9.535, 2.926, 4.171], [3.426, 10.489, 5.253], [10.131, 5.727, 6.777], [5.938, 10.142, 8.245], [7.357, 5.869, 5.653], [6.634, 4.549, 2.6], [7.739, 8.465, 5.466], [7.459, 0.738, 6.163], [1.099, 3.304, 0.264], [7.848, 7.15, 1.583], [10.07, 0.869, 5.911], [9.643, 9.327, 10.055], [1.172, 2.139, 6.406], [0.195, 0.628, 8.521], [4.783, 0.624, 6.043], [8.913, 8.241, 7.277], [2.862, 9.275, 1.698], [1.332, 10.013, 8.941], [10.377, 4.667, 9.989], [1.047, 0.295, 0.182], [0.99, 9.343, 5.027], [1.294, 10.659, 7.306], [8.649, 6.296, 8.076], [4.187, 0.216, 2.218]], "Si": [[4.185, 4.478, 6.292], [5.026, 7.481, 6.445], [4.072, 3.15, 8.644], [2.271, 5.925, 8.193], [1.949, 0.679, 2.327], [5.249, 5.999, 10.611], [3.26, 6.345, 1.086], [1.416, 5.607, 2.126], [6.094, 3.791, 0.35], [3.904, 7.545, 2.998], [7.948, 1.057, 8.694], [1.202, 4.894, 5.456], [1.777, 7.093, 10.117], [6.412, 2.888, 8.81], [9.504, 2.197, 0.058], [5.535, 9.26, 4.889]]}}, "structure_relaxed_by_dft": {"cubic_cell_side_angstrom": 10.667, "positions_angstrom": {"C": [[8.678, 0.578, 0.615], [9.643, 6.352, 2.486], [8.193, 3.161, 2.557], [8.067, 6.052, 4.833], [7.52, 6.634, 3.674], [7.695, 0.248, 10.371], [4.401, 0.2, 5.095], [9.187, 3.938, 6.85], [6.019, 9.525, 9.176], [5.485, 2.23, 3.992], [7.35, 9.505, 5.222], [4.695, 6.008, 8.822], [5.02, 7.276, 8.294], [9.723, 0.367, 2.927], [5.673, 8.409, 3.084], [6.116, 7.058, 3.628], [2.811, 2.107, 7.768], [5.552, 8.193, 9.288], [2.308, 9.512, 2.557], [0.186, 1.259, 2.742], [6.799, 3.453, 7.139], [9.256, 2.982, 1.68], [10.177, 5.787, 3.702], [3.615, 2.448, 10.272], [1.825, 6.508, 6.463], [8.341, 10.223, 7.639], [9.377, 5.606, 4.857], [2.138, 2.568, 6.62], [9.798, 4.851, 9.115], [1.757, 7.567, 5.71], [8.314, 6.759, 2.508], [4.782, 5.973, 5.482], [7.619, 3.12, 4.988], [5.695, 3.285, 6.261], [3.85, 1.15, 2.679], [7.998, 3.428, 6.352], [1.647, 8.506, 4.769], [6.76, 3.548, 2.133], [2.218, 1.258, 8.727], [9.345, 6.122, 8.912], [6.705, 9.879, 10.346], [9.263, 0.292, 5.461], [4.511, 1.222, 4.033], [0.884, 5.349, 3.746], [5.677, 2.639, 2.655], [2.534, 3.695, 5.9], [8.859, 9.005, 8.021], [10.027, 4.92, 6.07], [6.388, 8.846, 0.679], [5.757, 7.752, 10.634], [10.639, 6.422, 1.392], [8.749, 0.036, 1.944], [4.629, 2.169, 1.893], [6.555, 9.093, 2.055], [2.563, 1.51, 10.094], [1.191, 0.246, 8.328], [9.427, 8.575, 9.286], [0.678, 2.385, 0.654], [3.911, 4.951, 8.132], [2.446, 8.588, 3.553], [9.107, 2.502, 8.953], [8.497, 3.084, 3.92], [9.195, 10.573, 4.164], [7.962, 9.878, 3.935], [4.956, 6.449, 4.119], [7.638, 9.898, 2.584], [0.062, 6.964, 0.11], [10.556, 2.371, 1.947], [1.616, 1.145, 0.505], [8.027, 10.53, 6.195], [9.733, 7.28, 9.696], [4.524, 2.709, 0.609], [6.228, 2.847, 5.022], [9.403, 3.71, 8.302]], "H": [[9.561, 3.078, 4.155], [3.379, 10.492, 5.221], [10.212, 5.703, 6.817], [5.909, 10.138, 8.289], [7.425, 5.914, 5.697], [6.586, 4.535, 2.6], [7.704, 8.498, 5.499], [7.369, 0.755, 6.173], [1.156, 3.328, 0.354], [7.875, 7.148, 1.598], [10.003, 0.942, 5.915], [9.729, 9.362, 9.972], [1.146, 2.146, 6.422], [0.17, 0.619, 8.475], [4.731, 0.617, 6.06], [8.884, 8.247, 7.228], [2.928, 9.275, 1.669], [1.294, 9.99, 8.908], [10.398, 4.659, 10.004], [0.987, 0.303, 0.17], [0.776, 9.164, 4.831], [1.295, 10.648, 7.272], [8.646, 6.301, 8.096], [4.18, 0.191, 2.229]], "Si": [[4.2, 4.441, 6.303], [5.004, 7.454, 6.423], [4.066, 3.133, 8.656], [2.431, 6.149, 8.211], [1.944, 0.653, 2.321], [5.219, 5.96, 10.647], [3.25, 6.41, 1.056], [1.451, 5.516, 2.097], [6.104, 3.76, 0.327], [3.897, 7.509, 3.007], [7.942, 1.057, 8.725], [1.235, 4.901, 5.455], [1.813, 7.385, 10.14], [6.367, 2.836, 8.791], [9.535, 2.2, 0.062], [5.513, 9.262, 4.871]]}}, "run_times": ["melt and quenches on learned NEPs in LAMMPS, and an anneal on PET-MAD-S 1.6, 6 runs (114 to 115 atoms): 6,805 to 7,142 s each on 4 vCPUs (AMD EPYC).", "r²SCAN+rVV10 relaxation in VASP, 5 runs (114 to 115 atoms): 392 to 1,123 s each on 16 vCPUs (AMD EPYC, Intel Xeon).", "r²SCAN response to a field in VASP, with no result, 2 runs: 68 to 2,658 s each on 16 vCPUs (AMD EPYC, Intel Xeon).", "r²SCAN+rVV10 elastic constants in VASP, 5 runs (114 to 115 atoms): 553 to 963 s each on 16 vCPUs (AMD EPYC, Intel Xeon).", "HSE06 levels in VASP, 3 runs (114 to 115 atoms): 107 to 240 s each on 16 vCPUs (AMD EPYC).", "r²SCAN optical spectrum in VASP, 3 runs (114 to 115 atoms): 420 to 958 s each on 16 vCPUs (AMD EPYC).", "r²SCAN response to a field in VASP (114 atoms): 1,147 s on 16 vCPUs (Intel Xeon).", "a step, with no result: 10,694 s on 16 vCPUs (AMD EPYC).", "r²SCAN+rVV10 force constants in VASP (114 atoms): 429 s on 16 vCPUs (Intel Xeon)."]}